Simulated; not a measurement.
{"material": "amorphous SiO₂/largely crystalline HfO₂ with an oxide layer of 50% Be and 50% Mg", "family": "dipole layers between amorphous silica and largely crystalline hafnia", "design": {"dopant": "Mg", "codopant": "Be", "share": 50}, "added_cations_1e14_per_cm2": {"Be": 3.63, "Mg": 3.63}, "method": "Learned potentials made this structure. NEP89 quenched the two films, and PET-MAD relaxed them, and then, with every mass set to 25 u, melted the middle of the stack at 5000 K, held it at 3200 K for 4.5 ps, cooled it to 1400 K in 9 ps and then to 100 K, and relaxed it. r²SCAN at 500 eV (PAW, Γ point, dipole correction) then relaxed it for up to 12 steps, towards 0.12 eV/Å. Atoms tagged 0 stayed where the potentials put them, and those tagged 2 moved as one body. The undoped stacks' and crystalline oxides' values were calculated beforehand in the DFT code, with the same PAW files. A threshold shift is the vacuum step of a blank, which is the same stack with a layer of HfO₂, less this stack's.", "check_against_measurements": "This method missed its check: for six elements, differences between mean shifts were 0.32 V off, where 0.25 was allowed and predicting no change gives 0.44. That supports a large change's direction, and not its size. The other quantities are unchecked. No measured shift was compared for Be.", "limits": "There is no silicon channel, gate metal or fixed charge, and the layer was put at the interface by hand. The potentials have no explicit long-range electrostatics. PET-MAD's energies favour large dipoles more than r²SCAN's do, so it probably exaggerates differences between layers. The slab's free faces can set its gap. The melt's height is fixed by an assumed volume for each oxide, which the added thickness mostly repeats.", "note": "This is one small glass. Its step scatters from glass to glass by 0.6 to 1.2 V, depending on the layer, so only the mean of many is a prediction. A state's shares are as the DFT code divides it among the atoms, and another division would give other shares.", "zero_of_the_shifts": "The blank only adds HfO₂ to HfO₂, which should shift nothing, yet its vacuum step lies 0.26 ± 0.05 V from that of the stack with no layer, for an unknown cause. So the zero of these shifts is unsure by about that much, and those from the blank were mostly more negative than the measured ones. This layer's mean shift is negative from the blank and positive from the stack with no layer, so the calculation doesn't show which way it moves a threshold.", "threshold_shift_of_all_cells_V": {"mean": -0.134, "standard_error": 0.073, "cells": 125, "mean_from_the_stack_with_no_layer": 0.137}, "r2SCAN": {"vacuum_step_hafnia_less_silica_eV": -0.526, "slab_gap_eV": 3.67, "highest_filled_state_shares": {"Si": 0.0, "O": 0.95, "Hf": 0.04, "Be": 0.0, "Mg": 0.0}, "lowest_empty_state_shares": {"Si": 0.4, "O": 0.56, "Hf": 0.0, "Be": 0.0, "Mg": 0.03}, "threshold_shift_V": -0.879, "largest_force_left_eV_per_angstrom": 0.083, "dopants": {"Be": {"effective_coordination_number": 3.14, "oxygen_bond_angstrom": 1.57, "share_of_its_oxygens_on_Si": 0.36, "share_of_its_oxygens_on_Hf": 0.64}, "Mg": {"effective_coordination_number": 3.71, "oxygen_bond_angstrom": 2.002, "share_of_its_oxygens_on_Si": 0.71, "share_of_its_oxygens_on_Hf": 0.36}}, "Si_O_Si_bridges": 41, "oxygens_on_one_Si": 14, "O_O_bonds": 0}, "structure_from_the_learned_potentials": {"cell_angstrom": [10.5, 10.5, 28.0], "elements": "Si O Si O O Si Si O Si O O O O Si O Si O O O O Si O Si O O Si Si Si O O O O Si O O Si O O O Si O O O Si O Si O O O O O O O Si Si O O O O O O O Si Si Si O Si O O Si O O O Hf O O O Hf Hf O Hf O O O O O O O O O O Hf O O O Hf O O O Hf O O O O O Hf O O O Hf O Hf O Hf Hf O Hf O O O O O Hf Hf O Hf Hf O O O Hf O Hf Hf O O Hf O O O Hf O Hf Hf Be O O Be Mg O Mg Be O O Mg Be Mg O O O", "tags": "0000110001101111111110100001111010101101010011010100110011100000000011001221112122121221222111111121221122212212212212111222111122122112212221111111111111111111", "positions_angstrom": [[4.75, 7.036, 8.752], [2.42, 5.132, 6.006], [0.911, 1.338, 6.27], [9.968, 1.146, 5.502], [8.545, 1.53, 12.21], [7.193, 5.484, 9.447], [4.015, 5.354, 6.383], [6.361, 6.863, 8.962], [9.177, 10.267, 5.934], [10.032, 7.614, 9.637], [6.672, 10.334, 13.612], [8.077, 5.046, 8.104], [3.99, 3.645, 15.279], [4.299, 0.709, 10.489], [6.489, 4.248, 10.165], [3.296, 7.26, 13.747], [2.285, 4.132, 10.635], [9.466, 7.809, 18.564], [4.275, 0.688, 8.899], [1.869, 8.778, 9.967], [1.478, 4.813, 9.426], [4.184, 5.686, 7.992], [3.206, 8.443, 10.886], [8.884, 2.545, 8.216], [4.571, 6.675, 5.595], [6.017, 2.934, 6.358], [1.333, 4.062, 6.599], [7.586, 1.166, 13.596], [2.582, 7.938, 12.328], [7.022, 4.723, 15.352], [4.089, 9.766, 11.165], [9.097, 10.41, 7.574], [2.842, 4.192, 14.317], [2.568, 8.235, 5.614], [3.283, 1.731, 11.11], [8.727, 3.839, 7.243], [10.474, 10.323, 12.554], [6.014, 1.233, 10.396], [7.56, 3.459, 6.154], [9.735, 6.312, 10.59], [10.188, 4.301, 6.606], [6.609, 2.463, 13.403], [1.618, 2.688, 5.764], [0.97, 7.788, 8.967], [1.793, 6.373, 9.051], [10.032, 1.06, 11.624], [4.386, 8.223, 7.691], [0.692, 2.213, 11.626], [6.209, 0.022, 7.61], [9.722, 0.756, 10.028], [0.701, 8.116, 7.432], [10.209, 9.089, 5.414], [10.436, 4.961, 9.965], [2.202, 2.837, 11.612], [6.171, 10.5, 5.98], [0.667, 1.459, 7.87], [8.172, 6.091, 10.608], [8.538, 6.043, 13.687], [4.104, 7.313, 10.205], [5.818, 1.536, 5.519], [7.659, 10.104, 5.404], [1.819, 3.884, 8.121], [4.148, 8.184, 6.068], [5.887, 1.155, 8.72], [1.2, 8.951, 6.128], [4.926, 4.071, 5.966], [9.696, 1.158, 8.46], [5.078, 9.391, 5.479], [8.79, 6.121, 16.431], [7.77, 6.133, 15.06], [1.77, 10.483, 6.14], [5.759, 2.565, 7.929], [4.402, 8.748, 16.66], [4.323, 2.548, 22.171], [0.322, 9.552, 20.583], [6.657, 4.091, 18.952], [4.093, 0.341, 15.182], [5.332, 9.457, 18.407], [6.988, 7.798, 21.068], [1.076, 1.197, 15.344], [4.325, 6.047, 22.17], [3.179, 0.799, 22.593], [6.584, 2.503, 16.808], [5.622, 7.797, 22.541], [4.719, 7.956, 13.799], [0.324, 6.05, 20.583], [5.573, 9.551, 20.585], [9.434, 4.533, 18.581], [0.37, 4.298, 22.538], [8.098, 2.548, 20.78], [8.101, 6.049, 20.778], [5.41, 2.355, 18.499], [6.874, 8.237, 18.919], [9.321, 9.626, 16.726], [2.802, 3.213, 13.015], [4.956, 5.774, 18.576], [9.212, 2.694, 16.983], [1.422, 0.835, 18.906], [8.429, 4.299, 22.591], [0.119, 6.155, 18.433], [5.57, 2.55, 20.584], [3.181, 7.8, 22.592], [1.861, 2.755, 17.106], [1.515, 7.801, 18.955], [0.319, 2.548, 20.58], [9.574, 2.548, 22.168], [3.178, 4.299, 22.596], [2.393, 7.724, 15.003], [5.62, 4.298, 22.54], [9.577, 9.548, 22.171], [4.201, 0.768, 18.06], [9.574, 6.048, 22.168], [0.372, 0.8, 22.54], [7.842, 4.34, 17.304], [1.738, 4.299, 21.067], [2.851, 9.55, 20.781], [2.765, 7.666, 17.254], [5.573, 6.048, 20.583], [6.702, 9.776, 16.747], [3.209, 5.668, 13.656], [4.085, 3.836, 18.518], [8.431, 0.801, 22.595], [4.325, 9.549, 22.17], [6.988, 0.799, 21.07], [6.553, 6.143, 17.538], [0.188, 9.627, 18.425], [7.894, 7.944, 17.23], [10.429, 8.036, 14.237], [2.848, 2.55, 20.782], [2.852, 6.048, 20.781], [2.697, 0.726, 16.534], [5.621, 0.8, 22.542], [1.737, 0.798, 21.066], [5.487, 9.382, 14.965], [0.873, 6.785, 16.68], [8.1, 9.549, 20.787], [1.739, 7.799, 21.067], [7.074, 7.605, 15.299], [8.43, 7.796, 22.594], [0.372, 7.8, 22.539], [6.987, 4.299, 21.067], [1.464, 4.403, 18.902], [8.134, 0.897, 17.093], [0.214, 2.596, 18.46], [9.692, 6.896, 13.407], [3.274, 5.729, 17.34], [1.358, 4.084, 14.936], [0.882, 7.41, 15.287], [6.846, 2.893, 11.462], [8.544, 1.01, 14.905], [10.195, 10.298, 14.81], [2.688, 4.182, 17.818], [4.222, 7.7, 18.826], [1.687, 9.54, 16.985], [5.803, 3.237, 15.015], [1.172, 2.746, 15.63], [0.668, 8.55, 12.422], [10.352, 6.809, 12.0], [6.759, 0.769, 18.889], [9.472, 0.819, 18.61]]}, "structure_after_r2SCAN": {"cell_angstrom": [10.5, 10.5, 28.0], "elements": "Si O Si O O Si Si O Si O O O O Si O Si O O O O Si O Si O O Si Si Si O O O O Si O O Si O O O Si O O O Si O Si O O O O O O O Si Si O O O O O O O Si Si Si O Si O O Si O O O Hf O O O Hf Hf O Hf O O O O O O O O O O Hf O O O Hf O O O Hf O O O O O Hf O O O Hf O Hf O Hf Hf O Hf O O O O O Hf Hf O Hf Hf O O O Hf O Hf Hf O O Hf O O O Hf O Hf Hf Be O O Be Mg O Mg Be O O Mg Be Mg O O O", "tags": "0000110001101111111110100001111010101101010011010100110011100000000011001221112122121221222111111121221122212212212212111222111122122112212221111111111111111111", "positions_angstrom": [[4.75, 7.036, 8.752], [2.42, 5.132, 6.006], [0.911, 1.338, 6.27], [9.968, 1.146, 5.502], [8.572, 1.774, 12.135], [7.191, 5.5, 9.427], [4.015, 5.354, 6.383], [6.361, 6.863, 8.962], [9.177, 10.267, 5.934], [10.019, 7.592, 9.597], [6.702, 10.652, 13.502], [8.077, 5.046, 8.104], [3.919, 3.803, 15.26], [4.312, 0.772, 10.498], [6.413, 4.293, 10.092], [3.339, 7.5, 13.696], [2.382, 4.193, 10.581], [9.442, 8.272, 18.422], [4.263, 0.733, 8.906], [1.855, 8.824, 9.915], [1.507, 4.837, 9.41], [4.184, 5.686, 7.992], [3.188, 8.505, 10.842], [8.884, 2.545, 8.216], [4.571, 6.675, 5.595], [6.017, 2.934, 6.358], [1.333, 4.062, 6.599], [7.596, 1.484, 13.524], [2.538, 8.042, 12.276], [6.845, 5.194, 15.273], [4.07, 9.822, 11.134], [9.097, 10.41, 7.574], [2.862, 4.464, 14.248], [2.568, 8.235, 5.614], [3.351, 1.814, 11.174], [8.727, 3.839, 7.243], [10.459, 10.498, 12.583], [6.027, 1.257, 10.388], [7.56, 3.459, 6.154], [9.747, 6.303, 10.576], [10.188, 4.301, 6.606], [6.623, 2.776, 13.329], [1.618, 2.688, 5.764], [0.97, 7.788, 8.967], [1.813, 6.394, 9.036], [10.045, 1.211, 11.601], [4.386, 8.223, 7.691], [0.743, 2.324, 11.566], [6.209, 0.022, 7.61], [9.741, 0.789, 10.033], [0.701, 8.116, 7.432], [10.209, 9.089, 5.414], [10.469, 4.957, 9.957], [2.258, 2.942, 11.602], [6.171, 10.5, 5.98], [0.667, 1.459, 7.87], [8.189, 6.048, 10.593], [8.329, 6.394, 13.512], [4.094, 7.362, 10.19], [5.818, 1.536, 5.519], [7.659, 10.104, 5.404], [1.819, 3.884, 8.121], [4.148, 8.184, 6.068], [5.887, 1.155, 8.72], [1.2, 8.951, 6.128], [4.926, 4.071, 5.966], [9.696, 1.158, 8.46], [5.078, 9.391, 5.479], [8.714, 6.558, 16.229], [7.634, 6.571, 14.918], [1.77, 10.483, 6.14], [5.759, 2.565, 7.929], [4.43, 9.152, 16.547], [4.298, 3.047, 22.054], [0.298, 10.051, 20.465], [6.632, 4.576, 18.82], [4.077, 0.701, 15.002], [5.321, 9.939, 18.288], [6.964, 8.297, 20.951], [1.071, 1.702, 15.213], [4.301, 6.546, 22.053], [3.155, 1.298, 22.476], [6.589, 2.961, 16.699], [5.597, 8.295, 22.423], [4.706, 8.295, 13.685], [0.3, 6.549, 20.465], [5.549, 10.05, 20.467], [9.388, 5.022, 18.452], [0.346, 4.797, 22.42], [8.074, 3.047, 20.662], [8.077, 6.547, 20.66], [5.389, 2.845, 18.386], [6.864, 8.741, 18.792], [9.356, 10.096, 16.599], [2.807, 3.432, 12.986], [4.946, 6.258, 18.468], [9.215, 3.161, 16.855], [1.405, 1.315, 18.782], [8.405, 4.797, 22.473], [0.089, 6.613, 18.371], [5.546, 3.048, 20.467], [3.157, 8.298, 22.475], [1.802, 3.263, 17.005], [1.493, 8.319, 18.836], [0.295, 3.046, 20.462], [9.55, 3.046, 22.05], [3.154, 4.798, 22.478], [2.405, 7.977, 14.917], [5.596, 4.796, 22.423], [9.553, 10.046, 22.054], [4.204, 1.258, 17.876], [9.55, 6.546, 22.05], [0.348, 1.298, 22.422], [7.813, 4.805, 17.17], [1.713, 4.797, 20.949], [2.827, 10.048, 20.663], [2.755, 8.127, 17.154], [5.549, 6.547, 20.466], [6.705, 10.238, 16.623], [3.402, 5.899, 13.629], [4.059, 4.315, 18.42], [8.407, 1.299, 22.478], [4.3, 10.047, 22.052], [6.963, 1.297, 20.952], [6.563, 6.644, 17.459], [0.208, 10.099, 18.29], [7.878, 8.401, 17.109], [10.409, 8.074, 14.145], [2.824, 3.048, 20.664], [2.828, 6.546, 20.663], [2.731, 1.225, 16.343], [5.597, 1.299, 22.424], [1.713, 1.296, 20.948], [5.483, 9.728, 14.848], [0.87, 7.172, 16.635], [8.075, 10.048, 20.669], [1.715, 8.297, 20.949], [6.998, 8.062, 15.176], [8.406, 8.294, 22.477], [0.348, 8.298, 22.421], [6.963, 4.797, 20.949], [1.451, 4.901, 18.8], [8.114, 1.36, 17.004], [0.193, 3.063, 18.35], [9.669, 6.968, 13.342], [3.286, 6.196, 17.213], [1.346, 4.533, 14.786], [0.896, 7.599, 15.188], [6.828, 3.004, 11.387], [8.542, 1.422, 14.829], [10.226, 10.79, 14.789], [2.666, 4.674, 17.723], [4.197, 8.18, 18.729], [1.72, 10.029, 16.821], [5.784, 3.608, 14.908], [1.104, 3.234, 15.552], [0.605, 8.666, 12.414], [10.378, 6.828, 11.961], [6.732, 1.256, 18.774], [9.458, 1.281, 18.497]]}, "run_times": ["melt and quench of 2 cells with the learned potential PET-MAD, 64 runs (160 atoms): 2,148 to 7,943 s each on 4 vCPUs (AMD EPYC, Intel Xeon).", "r²SCAN relaxation, 126 runs (160 atoms): 101 to 791 s each on 16 vCPUs (AMD EPYC, Intel Xeon).", "HSE06 single point, 4 runs (160 atoms): 426 to 880 s each on 16 vCPUs (AMD EPYC, Intel Xeon)."]}